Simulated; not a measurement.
{"material": "amorphous Zr₃₉Te₆₁ oxide", "family": "optical oxide films and glasses", "design": {"base": "Te", "second": "Zr", "second_percent": 39, "third": null, "third_percent": 0, "fourth": null, "fourth_percent": 0}, "nominal_atomic_percent": {"O": 66.67, "Te": 20.33, "Zr": 13.0}, "method": "One cell of this glass, which learned potentials quenched from the melt and DFT then relaxed. One cell's values scatter about the glass's. Springs kept the hot anions from pairing. So fast a quench leaves more disorder than a real glass has, and the composition may really crystallise or unmix. VASP then calculated the cells in r²SCAN+rVV10 at one k-point, without spin. A cell counts as relaxed if no force is over 0.15 eV/Å. A learned potential proposes how the ions follow a strain or a field, and directions in which it slides are pinned. That can leave one cell's modulus a fifth too high. The moduli are Voigt's averages, an upper bound. Neighbours are counted within 1.32 times the cation's usual distance to its three nearest anions, and their means are over the cations. The mean bond length averages each kind of bond's median. The formation energy is from the elements' crystals and molecules, whose runs had their own cutoff and k-meshes, with no correction. The electrons' responses are plain r²SCAN's. The spectrum is of independent electrons on a finer mesh, with the empty bands raised by HSE06's shift. Tauc's line is fitted where α is 30,000 to 200,000 per cm, and no gap is given where it ends well below the cells' lowest transitions. The index is at 633 nm, from ε∞ in a finite field, with that spectrum's dispersion.", "check_against_measurements": {"summary": "Against measurements on dense films and bulk glasses of oxides and oxynitrides, this method's mean error, and its root-mean-square error in a change, were: density 1% low and 5% (45 cases); Young's modulus 18% low and 21% (29 cases); index 1% high and 3% (34 cases); dielectric constant κ 3% low and 37% (76 cases); Tauc gap 13% low and 23% (31 cases, and 1 with no value). Over amorphous materials of all sorts, they were 1% high and 2% for 50 bond lengths, and 1% high and 13% for 53 coordination numbers. No formation energy or thermal conductivity was compared.", "properties": {"density": {"bar": "met", "least_change_taken_as_resolved": "12%"}, "Young's modulus": {"bar": "missed, with an error in a change of 21% (23% among films), against a bar of 11% and 64% for predicting no change", "least_change_taken_as_resolved": "26%"}, "refractive index": {"bar": "missed, with an error in a change of 4.1% among films, against a bar of 3.5% and 19% for predicting no change", "least_change_taken_as_resolved": "7%"}, "dielectric constant κ": {"bar": "missed, with an error in a change of 37% (45% among films), against a bar of 15% and 90% for predicting no change", "least_change_taken_as_resolved": "57%"}, "Tauc gap": {"bar": "missed, with an error in a change of 23%, against a bar of 9% and 39% for predicting no change", "least_change_taken_as_resolved": "26%"}, "mean bond length": {"bar": "missed, with an error in a change of 2.7% among films, against a bar of 2% and 22% for predicting no change", "least_change_taken_as_resolved": "4%"}, "mean coordination number": {"bar": "missed, with an error in a change of 13% (15% among films), against a bar of 10% and 69% for predicting no change", "least_change_taken_as_resolved": "17%"}}}, "known_limit": "In the comparison with measurements, five of nine films with much La or Zr had a calculated κ of 1.6 to 1.8 times the measured one, though two of LaLuO₃ had a third too little. So a rise in κ that comes from adding either may not be real.", "atoms_in_the_cell": {"O": 66, "Te": 20, "Zr": 13}, "density_g_per_cm3": 5.206, "youngs_modulus_gpa": 48.643, "mean_coordination": 4.667, "mean_bond_length_angstrom": 2.022, "formation_energy_ev_per_atom": -2.084, "static_dielectric_constant": 20.413, "refractive_index": 2.102, "tauc_gap_ev": 3.774, "bulk_modulus_gpa": 39.77, "shear_modulus_gpa": 18.764, "electronic_dielectric_constant": 4.205, "hse06_gap_between_levels_at_gamma_ev": 3.837, "failures": [], "structure_from_the_learned_potential": {"cubic_cell_side_angstrom": 11.535, "positions_angstrom": {"O": [[3.055, 5.013, 0.908], [0.441, 8.087, 0.907], [10.37, 3.597, 0.896], [1.808, 9.664, 7.377], [5.668, 10.295, 8.801], [0.977, 1.059, 8.072], [2.932, 0.258, 10.617], [1.186, 8.307, 4.978], [7.395, 4.098, 2.694], [5.596, 1.349, 7.423], [8.686, 0.177, 0.58], [5.493, 9.008, 0.518], [0.14, 5.526, 2.22], [9.884, 10.079, 2.64], [10.09, 3.971, 3.864], [9.777, 7.489, 4.049], [4.19, 5.646, 8.373], [8.251, 3.785, 9.122], [8.106, 1.71, 4.352], [7.978, 5.558, 5.217], [4.999, 7.892, 6.882], [8.351, 10.687, 4.751], [6.471, 0.929, 2.411], [5.604, 4.039, 9.956], [2.341, 10.874, 4.396], [9.636, 2.119, 10.653], [0.12, 5.512, 10.795], [2.606, 6.682, 10.578], [9.725, 1.159, 6.318], [0.464, 11.346, 1.531], [7.215, 9.978, 2.317], [2.317, 6.596, 3.08], [3.645, 0.39, 1.67], [1.189, 9.394, 10.275], [4.934, 6.589, 2.546], [8.327, 10.397, 7.519], [5.982, 0.228, 11.42], [4.431, 3.039, 2.295], [2.536, 3.646, 9.707], [5.172, 1.817, 4.967], [7.118, 6.416, 9.254], [7.39, 6.908, 1.783], [4.818, 10.769, 5.632], [7.372, 0.943, 9.388], [10.15, 5.654, 8.66], [7.213, 7.847, 4.276], [3.005, 6.312, 5.704], [4.377, 9.563, 2.947], [10.387, 7.91, 9.978], [11.302, 0.119, 4.346], [11.021, 7.823, 7.22], [5.348, 6.482, 11.354], [8.745, 5.492, 11.326], [0.571, 2.519, 5.51], [2.314, 4.077, 4.135], [3.566, 0.023, 8.116], [7.75, 8.917, 10.029], [11.382, 3.106, 8.99], [5.307, 4.617, 4.162], [9.834, 1.43, 2.471], [9.167, 8.236, 0.666], [1.181, 5.227, 7.72], [0.463, 2.338, 2.895], [1.554, 2.226, 0.591], [11.108, 10.494, 8.406], [0.087, 0.509, 10.426]], "Te": [[1.318, 6.459, 4.694], [0.103, 6.739, 8.956], [7.116, 9.125, 8.303], [3.586, 9.521, 4.666], [5.32, 0.594, 9.253], [0.246, 10.342, 3.106], [8.577, 7.302, 5.509], [3.316, 1.667, 0.318], [9.901, 4.888, 2.232], [7.985, 0.423, 6.093], [1.844, 2.238, 4.142], [4.088, 0.902, 6.294], [0.048, 9.579, 6.721], [3.441, 7.137, 7.465], [11.027, 9.214, 11.216], [10.706, 1.068, 8.825], [1.558, 3.417, 8.087], [4.348, 7.612, 0.984], [7.712, 1.5, 11.214], [6.71, 4.714, 8.563]], "Zr": [[6.083, 2.695, 3.436], [3.71, 4.836, 2.874], [1.757, 10.968, 9.154], [8.337, 0.128, 2.825], [10.328, 2.043, 4.398], [9.902, 4.296, 10.261], [1.312, 6.262, 0.683], [11.163, 1.57, 0.835], [6.744, 5.826, 3.435], [3.821, 5.114, 10.4], [7.676, 7.116, 11.225], [8.529, 8.494, 2.524], [5.433, 10.838, 1.607]]}}, "structure_relaxed_by_dft": {"cubic_cell_side_angstrom": 11.52, "positions_angstrom": {"O": [[3.021, 5.07, 0.931], [0.397, 8.133, 0.91], [10.446, 3.641, 0.869], [1.758, 9.647, 7.392], [5.681, 10.279, 8.824], [0.96, 1.044, 8.032], [2.95, 0.251, 10.607], [1.169, 8.297, 5.061], [7.389, 4.081, 2.696], [5.604, 1.246, 7.35], [8.529, 0.121, 0.548], [5.632, 8.93, 0.538], [0.189, 5.556, 2.218], [9.908, 10.068, 2.589], [10.106, 3.977, 3.832], [9.758, 7.504, 4.097], [4.168, 5.66, 8.398], [8.208, 3.778, 9.138], [8.11, 1.68, 4.299], [8.003, 5.548, 5.212], [4.92, 7.928, 6.958], [8.438, 10.66, 4.707], [6.471, 0.939, 2.332], [5.598, 4.047, 9.952], [2.412, 10.787, 4.362], [9.566, 2.112, 10.696], [0.092, 5.563, 10.748], [2.587, 6.697, 10.546], [9.724, 1.142, 6.274], [0.491, 11.325, 1.494], [7.2, 9.964, 2.382], [2.354, 6.622, 3.205], [3.652, 0.361, 1.684], [1.131, 9.402, 10.267], [4.94, 6.561, 2.548], [8.305, 10.373, 7.485], [5.82, 0.214, 11.341], [4.388, 3.035, 2.27], [2.522, 3.671, 9.726], [5.16, 1.746, 4.908], [7.079, 6.402, 9.26], [7.408, 6.884, 1.826], [4.856, 10.66, 5.556], [7.351, 0.923, 9.385], [10.099, 5.663, 8.636], [7.193, 7.836, 4.311], [2.971, 6.31, 5.802], [4.368, 9.462, 2.854], [10.338, 7.906, 9.984], [11.364, 0.14, 4.268], [10.915, 7.868, 7.22], [5.326, 6.466, 11.383], [8.715, 5.505, 11.317], [0.56, 2.509, 5.488], [2.335, 4.045, 4.186], [3.574, 11.49, 8.101], [7.747, 8.913, 9.993], [11.378, 3.097, 9.015], [5.288, 4.587, 4.152], [9.853, 1.435, 2.401], [9.119, 8.254, 0.677], [1.141, 5.224, 7.746], [0.505, 2.378, 2.877], [1.639, 2.222, 0.604], [11.053, 10.508, 8.392], [0.086, 0.557, 10.401]], "Te": [[1.315, 6.453, 4.768], [0.045, 6.773, 8.921], [7.1, 9.112, 8.279], [3.63, 9.42, 4.601], [5.284, 0.589, 9.22], [0.27, 10.317, 3.059], [8.553, 7.295, 5.543], [3.387, 1.633, 0.327], [9.953, 4.906, 2.21], [8.001, 0.387, 6.037], [1.849, 2.218, 4.152], [4.115, 0.8, 6.227], [0.022, 9.588, 6.695], [3.382, 7.154, 7.543], [10.946, 9.23, 11.202], [10.698, 1.047, 8.777], [1.554, 3.437, 8.112], [4.386, 7.636, 1.041], [7.7, 1.528, 11.17], [6.686, 4.712, 8.559]], "Zr": [[6.062, 2.678, 3.399], [3.673, 4.837, 2.884], [1.752, 10.956, 9.156], [8.344, 0.141, 2.762], [10.329, 2.044, 4.361], [9.867, 4.308, 10.247], [1.294, 6.313, 0.621], [11.242, 1.606, 0.831], [6.749, 5.8, 3.454], [3.827, 5.124, 10.416], [7.624, 7.139, 11.224], [8.521, 8.486, 2.57], [5.454, 10.815, 1.561]]}}, "run_times": ["melt and quench on the learned potential PET-MAD-S 1.6 (with VASP's single points, to correct its pressure), 6 runs (99 to 102 atoms): 4,211 to 6,076 s each on 4 vCPUs (AMD EPYC, Intel Xeon).", "r²SCAN+rVV10 relaxation in VASP, 6 runs (99 to 102 atoms): 504 to 4,029 s each on 16 vCPUs (AMD EPYC).", "r²SCAN response to a field in VASP, 4 runs (99 to 102 atoms): 2,239 to 5,151 s each on 16 vCPUs (AMD EPYC).", "r²SCAN+rVV10 force constants in VASP, 4 runs (99 to 102 atoms): 815 to 1,045 s each on 16 vCPUs (AMD EPYC).", "r²SCAN+rVV10 elastic constants in VASP, 6 runs (99 to 102 atoms): 846 to 1,831 s each on 16 vCPUs (AMD EPYC, Intel Xeon).", "HSE06 levels in VASP, 4 runs (99 to 102 atoms): 312 to 1,499 s each on 16 vCPUs (AMD EPYC).", "r²SCAN optical spectrum in VASP, 4 runs (99 to 102 atoms): 605 to 1,761 s each on 16 vCPUs (AMD EPYC, Intel Xeon)."]}